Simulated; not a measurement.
{"formula": "SrMg2Zn2Sn2", "space_group": "R-3m", "property": "Mössbauer parameters", "of": {"nucleus": "119Sn"}, "method": {"name": "r²SCAN", "program": "dft", "known_error": "In our tests its isomer shifts missed 27 measured ones by 0.12 mm/s on average, and its splittings were typically a quarter off, and too large for tin(II)."}, "notes": ["The parameters are for atoms at rest. Velocities are for the γ ray of 23.87 keV. The splitting has the sign of eQVzz, for the excited level's tabulated quadrupole moment Q of −132 mb (Stone, IAEA, INDC(NDS)-0833, 2021).", "The isomer shift is against CaSnO₃ or SnO₂, from the density at the nucleus by a straight line that is fitted to the measured shifts of 27 sites. How well it ranks similar crystals hasn't been tested.", "Spin–orbit coupling is left out, which can move the gradients at and beside Sn. In our tests it moved some heavy elements' by next to nothing, and Bi's in Bi₂Se₃ by over half."], "structure": {"cell": {"a": 4.668, "c": 26.379}, "sites": [["Sr", "3a", 0, 0, 0], ["Mg", "6c", 0, 0, 0.1392], ["Zn", "6c", 0, 0, 0.4506], ["Sn", "6c", 0, 0, 0.2528]], "relaxed_in": "r²SCAN", "starting_structure": "a calculated one from the Alexandria database"}, "values": {"sites": {"Sn": {"isomer_shift_mm_per_s": 1.98, "quadrupole_splitting_mm_per_s": 0.44, "Vzz_1e21_V_per_m2": -5.28, "asymmetry": 0, "Vzz_axis": "along c (towards a neighbouring Mg)"}}}, "ground_state": {"method": "r²SCAN", "program": "dft", "energy_above_hull_meV_per_atom": 82, "magnetic_order": "none"}, "notes_on_the_results": {"notes": ["By Löwdin's projections, Sn's valence shell holds 1.58 s and 3.86 p electrons, of which the p orbital along the axis of Vzz holds 1.31 electrons, and the two across it 1.28 each on average. These counts move charge from anions to cations, so they compare only between sites with like neighbours, and to about 0.03 electron. In our tests an imbalance of under 0.2 electron followed the gradient poorly. In a few test crystals an s electron was worth about +3.6 mm/s of shift, and a p electron −0.4."]}, "run_times": {"this_property": ["r²SCAN single point with electric field gradients (7 atoms, 2,916 k-points): 13 s on 16 vCPUs (AMD EPYC).", "r²SCAN single point with electric field gradients (7 atoms, 1,323 k-points): 21 s on 4 vCPUs (AMD EPYC).", "r²SCAN single point (7 atoms, 578 k-points): 17 s on 4 vCPUs (AMD EPYC).", "Together these used 6.0 vCPU-minutes."]}}